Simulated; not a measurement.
{"formula": "LaRh4Bi", "space_group": "F-43m", "property": "orbital make-up of the electronic states", "method": {"name": "r²SCAN, with Löwdin's projections of the states", "program": "our DFT code", "known_error": "In our tests on 61 crystals, our DFT code and VASP agreed within 0.05 eV on a centre and 1 point on a share nine times in ten, but another choice of orbitals often changes a share by 10 to 60% of itself, and typically moves a centre by 0.1 eV, or by 0.3 for an early metal's d and 0.7 for a metal's p."}, "notes": ["Our DFT code projects the states on free atoms' orbitals, made orthogonal by Löwdin's method, and our own script averages over energy, so counts and shares are approximate.", "A shell's centre is the mean energy of the middle 80% of its filled states, over all its element's atoms, and its marks are the means around their 10% and 90% points. Its count includes its share of the bonds, so a formally empty shell has one too.", "Energies are from the Fermi level, and states are counted down to −12 eV, or −17 for La 5d, Bi 6s and Bi 6p. A shell may have gaps between its marks, so its centre is a mean and needn't be a level. Weight in a distant band can pull a mark far out, and the centre too.", "Densities of states are of both spins, and are converged to about 5%, except beside narrow peaks and in dips. Those at the Fermi level are averaged over about 0.1 eV, so beside a steep edge they take in its tail.", "The rest of the states lies in shells that aren't named, such as most elements' outer s, or in no orbital, as between the atoms. Most metals' empty p shells aren't projected on, so their neighbours' counts and shares take in part of that weight.", "The d shell of La is wide enough to take in part of the neighbours' states, so its weight in the filled states and at the Fermi level can be too high.", "The f shell of La is empty in the free atom, so its count is mixed in from other states, and its weight in the filled states and at the Fermi level depends much on the projection.", "These states are calculated without spin–orbit coupling, which would split Bi 6p."], "values": {"filled_shells": {"La 5d": {"electrons_per_atom": 2.3, "centre_eV": -2.86, "lower_mark_eV": -6.5, "upper_mark_eV": -0.9}, "La 4f": {"electrons_per_atom": 0.2, "centre_eV": -1.77, "lower_mark_eV": -4.2, "upper_mark_eV": -0.4}, "Rh 4d": {"electrons_per_atom": 8.3, "centre_eV": -2.31, "lower_mark_eV": -4.3, "upper_mark_eV": -0.6}, "Bi 6s": {"electrons_per_atom": 1.7, "centre_eV": -11.32, "lower_mark_eV": -12.2, "upper_mark_eV": -4.6}, "Bi 6p": {"electrons_per_atom": 2.9, "centre_eV": -4.14, "lower_mark_eV": -5.8, "upper_mark_eV": -1.6}}, "states_at_the_fermi_level_per_eV_per_atom": 0.48, "mean_states_per_eV_per_atom_in_ranges_from_the_fermi_level": {"−1.5 to 0 eV": 1.41, "−0.3 to 0 eV": 0.55, "0 to 0.3 eV": 0.69, "0 to 1.5 eV": 0.7}, "shares_at_the_fermi_level_percent": {"Rh 4d": 76, "Bi 6p": 6, "La 5d": 5, "La 4f": 2, "Bi 6s": 1, "the rest": 11}, "states_at_the_fermi_level_per_eV_per_atom_of_its_element": {"La 5d": 0.13, "La 4f": 0.053, "Rh 4d": 0.54, "Bi 6s": 0.027, "Bi 6p": 0.17}}, "structure": {"cell": {"a": 7.607}, "sites": [["La", "4a", 0, 0, 0], ["Rh", "16e", 0.6237, 0.6237, 0.6237], ["Bi", "4c", 0.25, 0.25, 0.25]], "relaxed_in": "r²SCAN", "starting_structure": "a calculated one from the Alexandria database"}, "ground_state": {"method": "r²SCAN", "program": "our DFT code", "energy_above_hull_meV_per_atom": 101, "magnetic_order": "none"}, "notes_on_the_results": {"notes": ["Within 1.5 eV of the Fermi level the density of states, per eV and atom and averaged over about 0.1 eV, is highest (2.28) at −0.90 eV. It stays above half of that from −1.33 to −0.28 eV. Within 1.5 eV of the Fermi level it is lowest (0.30) at +0.80 eV.", "The remaining notes are on the crystal's structure and ground state.", "Spin–orbit coupling takes the ground state's density of states at the Fermi level from 0.48 to 0.61 per eV per atom."]}, "run_times": {"this_property": ["Our DFT code, r²SCAN single point with density of states (6 atoms, 8×8×8 k-mesh, 15×15×15 k-mesh for the density of states): 41 s on 4 vCPUs (AMD EPYC)."]}}